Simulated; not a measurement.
{"formula": "Sc8N5", "space_group": "R-3m", "property": "electric field gradients and quadrupole couplings", "method": {"name": "r²SCAN", "program": "dft", "known_error": "In our tests on 74 crystals, 83 quadrupole couplings of various elements lay typically 10% from the measured ones, and within 25% four times in five, though small ones can be far off."}, "notes": ["The gradients are for atoms at rest. Vzz is the tensor's principal value of largest size. A coupling is the size of eQVzz/h, for the isotope's tabulated quadrupole moment Q (Stone, IAEA, INDC(NDS)-0833, 2021). A site's number counts its element's sites in the structure's order."], "values": {"sites": {"Sc1": {"Vzz_1e21_V_per_m2": 0.37, "asymmetry": 0.0, "Vzz_axis": "along c", "isotope": "45Sc", "quadrupole_coupling_size_MHz": 1.97, "highest_NQR_line_MHz": 0.422}, "Sc2": {"Vzz_1e21_V_per_m2": -0.42, "asymmetry": 0.0, "Vzz_axis": "along c", "isotope": "45Sc", "quadrupole_coupling_size_MHz": 2.21, "highest_NQR_line_MHz": 0.474}, "Sc3": {"Vzz_1e21_V_per_m2": 0.08, "asymmetry": 0.0, "Vzz_axis": "along c", "isotope": "45Sc", "quadrupole_coupling_size_MHz": 0.419, "highest_NQR_line_MHz": 0.09}, "Sc4": {"Vzz_1e21_V_per_m2": -0.22, "asymmetry": 0.0, "Vzz_axis": "along c", "isotope": "45Sc", "quadrupole_coupling_size_MHz": 1.15, "highest_NQR_line_MHz": 0.246}, "N1": {"Vzz_1e21_V_per_m2": 0.45, "asymmetry": 0.0, "isotope": "14N", "quadrupole_coupling_size_MHz": 0.221, "highest_NQR_line_MHz": 0.165}, "N2": {"Vzz_1e21_V_per_m2": 0.73, "asymmetry": 0.0, "isotope": "14N", "quadrupole_coupling_size_MHz": 0.359, "highest_NQR_line_MHz": 0.27}, "N3": {"Vzz_1e21_V_per_m2": 0.61, "asymmetry": 0.0, "isotope": "14N", "quadrupole_coupling_size_MHz": 0.3, "highest_NQR_line_MHz": 0.225}}}, "structure": {"cell": {"a": 3.213, "c": 63.502}, "sites": [["Sc", "6c", 0, 0, 0.0593], ["Sc", "6c", 0, 0, 0.1895], ["Sc", "6c", 0, 0, 0.3137], ["Sc", "6c", 0, 0, 0.4388], ["N", "3a", 0, 0, 0], ["N", "6c", 0, 0, 0.1247], ["N", "6c", 0, 0, 0.3751]], "relaxed_in": "r²SCAN", "starting_structure": "a calculated one, made by putting other elements into a structure from the Materials Project or the Crystallography Open Database and relaxing it with the learned potential PET-OMat"}, "ground_state": {"method": "r²SCAN", "program": "dft", "energy_above_hull_meV_per_atom": 28, "magnetic_order": "none"}, "notes_on_the_results": {"notes": ["At N1, N2 and N3, a coarser mesh of k-points may change the gradient by up to a quarter, or by 0.04 × 10²¹ V/m² where it is small."]}, "run_times": {"this_property": ["r²SCAN single point with electric field gradients (13 atoms, 1,024 k-points): 10 s on 16 vCPUs (AMD EPYC).", "r²SCAN single point with electric field gradients (13 atoms, 512 k-points): 14 s on 4 vCPUs (AMD EPYC).", "Together these used 3.6 vCPU-minutes."]}}